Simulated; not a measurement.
{"material": "In₀.₀₆₂₅Al₀.₇₅Ga₀.₁₈₇₅N/GaN on GaN(0001)", "family": "junctions of wurtzite nitrides and oxides", "design": {"substrate": "GaN", "face": "0001", "first": "In0.0625Al0.75Ga0.1875N", "second": "GaN"}, "junction": "In₀.₀₆₂₅Al₀.₇₅Ga₀.₁₈₇₅N/GaN on GaN(0001)", "substrate": "GaN", "face": "0001", "method": "VASP. Each layer is strained to the substrate's lattice and relaxed in r²SCAN+rVV10. Its band edges are HSE06's, plus the shift that spin–orbit coupling gives the valence edge in r²SCAN. A superlattice of the two, relaxed in r²SCAN, lines them up. An alloy's conduction edge is the centre of its lowest unfolded valley.", "check_against_measurements": {"summary": "Against ten measured wurtzite junctions, all with GaN or ZnO as one side, changes in the barrier for holes were worse than predicting none. That comes from ScAlN on GaN, which missed a second-hand value (Jin et al., 2020, as quoted by Lonergan et al., 2026) by 0.79 eV. Our DFT code gives the same barrier within 0.01, and the cause is unchecked. Scandium was left out of these rules after that was seen. The other nine missed by 0.07 on average, where their measured barriers average only 0.11 and none is over 0.25, so they miss the bar too. Of four barriers for electrons, two came out at about half the measured value, and one at over twice it. Larger barriers are unchecked, and the gaps weren't scored.", "properties": {"barrier for electrons": {"bar": "missed, with only four measured junctions against the six needed, which were 0.18 eV off on barriers that average 0.33", "least_change_taken_as_resolved": "0.35 eV"}, "barrier for holes": {"bar": "missed, with an error in a change of 0.25 eV, or 0.09 without one junction with scandium, where predicting no change has 0.17 and the bar is half of that", "least_change_taken_as_resolved": "0.35 eV"}}, "failed": {"barrier for holes, counting one junction with scandium, which was then left out of the family": "an error in a change of 0.25 eV, against a bar of 0.09 and 0.17 for predicting no change"}}, "limits": "The atoms are at rest and the interfaces abrupt. Each layer is taken as coherent and uniform, whether or not it could be grown so. This method's gaps are mostly too small, by up to about 0.3 eV in cubic III–V compounds, 0.5 in cubic II–VI ones and 0.9 in ZnO, so it can close a narrow gap that is really open. On this polar face the layers' polarisation gives them fields. The barriers are the steps at the interfaces, without those. An alloy's small cell can split its top valence bands without any strain, which lifts its valence edge. The small cell also mixes the valleys, so the conduction edge can lie 0.3 eV above the cell's lowest level, and is then uncertain by about 0.1. The line-up is the mean over two cuts of the alloy's cell, of which the first is shown.", "definition": "A barrier is the step in energy that a carrier meets in passing from the first layer into the second, as the mean of the superlattice's two interfaces. For electrons it is the second layer's conduction edge less the first's, and for holes the first layer's valence edge less the second's.", "barriers_eV": {"HSE06": {"electrons": -0.698, "holes": -0.44}, "HSE06 with spin–orbit coupling": {"electrons": -0.698, "holes": -0.44}}, "alignment_as_calculated": "of type I, with both carriers in the second layer", "fields_along_0001_in_the_superlattices_layers_MV_per_cm": [3.4, -2.9], "first_layer": {"material": "In0.0625Al0.75Ga0.1875N", "cell": "one special quasirandom structure of 32 atoms", "unstrained_a_by_Vegards_law_A": 3.144, "mean_strain_in_plane_percent": 1.21, "strain_along_growth_axis_percent": -0.42, "mean_tensile_stress_in_plane_GPa": 5.6, "mean_bond_lengths_A": {"Al–N": 1.909, "Ga–N": 1.96, "In–N": 2.097}, "band_gap_eV": {"HSE06": 4.362, "HSE06 with spin–orbit coupling": 4.361}, "HSE06_valleys_above_conduction_edge_eV": {"Γ": [0.0], "U": [1.47, 1.48, 1.46], "K": [1.91], "M": [2.15, 2.18, 2.15]}, "r2SCAN_splitting_of_top_two_valence_bands_by_strain_and_the_cells_low_symmetry_eV": 0.023, "structure_before_relaxing": {"cell_A": [[6.364, 0.0, 0.0], [-3.182, 5.511, 0.0], [0.0, 0.0, 10.039]], "symbols": ["In", "N", "Al", "N", "Al", "N", "Al", "N", "Al", "N", "Al", "N", "Ga", "N", "Al", "N", "Ga", "N", "Al", "N", "Al", "N", "Al", "N", "Al", "N", "Ga", "N", "Al", "N", "Al", "N"], "positions_A": [[0.0, 1.837, 1.255], [0.0, 1.837, 3.137], [1.591, 0.919, 3.765], [1.591, 0.919, 0.627], [0.0, 1.837, 6.275], [0.0, 1.837, 8.157], [1.591, 0.919, 8.784], [1.591, 0.919, 5.647], [-1.591, 4.593, 1.255], [-1.591, 4.593, 3.137], [0.0, 3.674, 3.765], [0.0, 3.674, 0.627], [-1.591, 4.593, 6.275], [-1.591, 4.593, 8.157], [0.0, 3.674, 8.784], [0.0, 3.674, 5.647], [3.182, 1.837, 1.255], [3.182, 1.837, 3.137], [4.773, 0.919, 3.765], [4.773, 0.919, 0.627], [3.182, 1.837, 6.275], [3.182, 1.837, 8.157], [4.773, 0.919, 8.784], [4.773, 0.919, 5.647], [1.591, 4.593, 1.255], [1.591, 4.593, 3.137], [3.182, 3.674, 3.765], [3.182, 3.674, 0.627], [1.591, 4.593, 6.275], [1.591, 4.593, 8.157], [3.182, 3.674, 8.784], [3.182, 3.674, 5.647]]}, "structure_after_relaxing": {"cell_A": [[6.364, 0.0, 0.0], [-3.182, 5.511, 0.0], [0.0, 0.0, 10.069]], "symbols": ["In", "N", "Al", "N", "Al", "N", "Al", "N", "Al", "N", "Al", "N", "Ga", "N", "Al", "N", "Ga", "N", "Al", "N", "Al", "N", "Al", "N", "Al", "N", "Ga", "N", "Al", "N", "Al", "N"], "positions_A": [[-0.004, 1.835, 1.25], [-0.003, 1.834, 3.381], [1.602, 0.909, 3.811], [1.682, 0.828, 0.552], [0.001, 1.84, 6.268], [0.001, 1.842, 8.194], [1.606, 0.915, 8.745], [1.602, 0.951, 5.705], [-1.575, 4.599, 1.217], [-1.551, 4.617, 3.148], [0.003, 3.692, 3.798], [0.002, 3.813, 0.576], [-1.594, 4.588, 6.291], [-1.598, 4.586, 8.234], [0.006, 3.692, 8.759], [0.037, 3.669, 5.693], [3.184, 1.822, 1.224], [3.184, 1.79, 3.201], [4.761, 0.905, 3.82], [4.681, 0.824, 0.54], [3.183, 1.84, 6.287], [3.182, 1.851, 8.182], [4.759, 0.908, 8.732], [4.764, 0.911, 5.724], [1.576, 4.601, 1.218], [1.55, 4.62, 3.142], [3.179, 3.68, 3.747], [3.18, 3.715, 0.642], [1.592, 4.591, 6.289], [1.599, 4.585, 8.178], [3.177, 3.675, 8.787], [3.146, 3.656, 5.707]]}}, "second_layer": {"material": "GaN", "cell": "four atoms", "unstrained_a_by_Vegards_law_A": 3.182, "mean_strain_in_plane_percent": 0.0, "strain_along_growth_axis_percent": -0.0, "mean_tensile_stress_in_plane_GPa": 0.0, "mean_bond_lengths_A": {"Ga–N": 1.947}, "band_gap_eV": {"HSE06": 3.224, "HSE06 with spin–orbit coupling": 3.223}, "HSE06_valleys_above_conduction_edge_eV": {"Γ": [-0.0], "U": [2.18, 2.18, 2.18], "K": [3.11], "M": [3.15, 3.15, 3.15]}, "r2SCAN_splitting_of_top_two_valence_bands_eV": 0.004, "structure_before_relaxing": {"cell_A": [[3.182, 0.0, 0.0], [-1.591, 2.756, 0.0], [0.0, 0.0, 5.181]], "symbols": ["Ga", "N", "Ga", "N"], "positions_A": [[0.0, 1.837, 1.295], [0.0, 1.837, 3.238], [1.591, 0.919, 3.886], [1.591, 0.919, 0.648]]}, "structure_after_relaxing": {"cell_A": [[3.182, 0.0, 0.0], [-1.591, 2.756, 0.0], [0.0, 0.0, 5.181]], "symbols": ["Ga", "N", "Ga", "N"], "positions_A": [[0.0, 1.837, 1.291], [0.0, 1.837, 3.243], [1.591, 0.919, 3.881], [1.591, 0.919, 0.652]]}}, "superlattice_before_relaxing": {"cell_A": [[6.364, 0.0, 0.0], [-3.182, 5.511, 0.0], [0.0, 0.0, 30.647]], "symbols": ["In", "N", "Al", "N", "Al", "N", "Al", "N", "Al", "N", "Al", "N", "Ga", "N", "Al", "N", "Ga", "N", "Al", "N", "Al", "N", "Al", "N", "Al", "N", "Ga", "N", "Al", "N", "Al", "N", "In", "N", "Al", "N", "Al", "N", "Al", "N", "Ga", "N", "Al", "N", "Al", "N", "Ga", "N", "Ga", "N", "Ga", "N", "Ga", "N", "Ga", "N", "Ga", "N", "Ga", "N", "Ga", "N", "Ga", "N", "Ga", "N", "Ga", "N", "Ga", "N", "Ga", "N", "Ga", "N", "Ga", "N", "Ga", "N", "Ga", "N", "Ga", "N", "Ga", "N", "Ga", "N", "Ga", "N", "Ga", "N", "Ga", "N", "Ga", "N", "Ga", "N"], "positions_A": [[-0.004, 1.835, 1.25], [-0.003, 1.834, 3.381], [1.602, 0.909, 3.811], [1.682, 0.828, 0.552], [0.001, 1.84, 6.268], [0.001, 1.842, 8.194], [1.606, 0.915, 8.745], [1.602, 0.951, 5.705], [-1.575, 4.599, 1.217], [-1.551, 4.617, 3.148], [0.003, 3.692, 3.798], [0.002, 3.813, 0.576], [-1.594, 4.588, 6.291], [-1.598, 4.586, 8.234], [0.006, 3.692, 8.759], [0.037, 3.669, 5.693], [3.184, 1.822, 1.224], [3.184, 1.79, 3.201], [4.761, 0.905, 3.82], [4.681, 0.824, 0.54], [3.183, 1.84, 6.287], [3.182, 1.851, 8.182], [4.759, 0.908, 8.732], [4.764, 0.911, 5.724], [1.576, 4.601, 1.218], [1.55, 4.62, 3.142], [3.179, 3.68, 3.747], [3.18, 3.715, 0.642], [1.592, 4.591, 6.289], [1.599, 4.585, 8.178], [3.177, 3.675, 8.787], [3.146, 3.656, 5.707], [-0.004, 1.835, 11.319], [-0.003, 1.834, 13.451], [1.602, 0.909, 13.881], [1.682, 0.828, 10.621], [-1.575, 4.599, 11.286], [-1.551, 4.617, 13.217], [0.003, 3.692, 13.867], [0.002, 3.813, 10.646], [3.184, 1.822, 11.293], [3.184, 1.79, 13.27], [4.761, 0.905, 13.889], [4.681, 0.824, 10.609], [1.576, 4.601, 11.287], [1.55, 4.62, 13.211], [3.179, 3.68, 13.816], [3.18, 3.715, 10.711], [0.0, 1.837, 16.395], [-0.0, 1.837, 18.347], [1.591, 0.919, 18.985], [1.591, 0.919, 15.756], [0.0, 1.837, 21.576], [-0.0, 1.837, 23.528], [1.591, 0.919, 24.166], [1.591, 0.919, 20.937], [0.0, 1.837, 26.756], [-0.0, 1.837, 28.708], [1.591, 0.919, 29.347], [1.591, 0.919, 26.118], [-1.591, 4.593, 16.395], [-1.591, 4.593, 18.347], [-0.0, 3.674, 18.985], [0.0, 3.674, 15.756], [-1.591, 4.593, 21.576], [-1.591, 4.593, 23.528], [-0.0, 3.674, 24.166], [0.0, 3.674, 20.937], [-1.591, 4.593, 26.756], [-1.591, 4.593, 28.708], [-0.0, 3.674, 29.347], [0.0, 3.674, 26.118], [3.182, 1.837, 16.395], [3.182, 1.837, 18.347], [4.773, 0.919, 18.985], [4.773, 0.919, 15.756], [3.182, 1.837, 21.576], [3.182, 1.837, 23.528], [4.773, 0.919, 24.166], [4.773, 0.919, 20.937], [3.182, 1.837, 26.756], [3.182, 1.837, 28.708], [4.773, 0.919, 29.347], [4.773, 0.919, 26.118], [1.591, 4.593, 16.395], [1.591, 4.593, 18.347], [3.182, 3.674, 18.985], [3.182, 3.674, 15.756], [1.591, 4.593, 21.576], [1.591, 4.593, 23.528], [3.182, 3.674, 24.166], [3.182, 3.674, 20.937], [1.591, 4.593, 26.756], [1.591, 4.593, 28.708], [3.182, 3.674, 29.347], [3.182, 3.674, 26.118]]}, "superlattice_after_relaxing": {"cell_A": [[6.364, 0.0, 0.0], [-3.182, 5.511, 0.0], [0.0, 0.0, 30.647]], "symbols": ["In", "N", "Al", "N", "Al", "N", "Al", "N", "Al", "N", "Al", "N", "Ga", "N", "Al", "N", "Ga", "N", "Al", "N", "Al", "N", "Al", "N", "Al", "N", "Ga", "N", "Al", "N", "Al", "N", "In", "N", "Al", "N", "Al", "N", "Al", "N", "Ga", "N", "Al", "N", "Al", "N", "Ga", "N", "Ga", "N", "Ga", "N", "Ga", "N", "Ga", "N", "Ga", "N", "Ga", "N", "Ga", "N", "Ga", "N", "Ga", "N", "Ga", "N", "Ga", "N", "Ga", "N", "Ga", "N", "Ga", "N", "Ga", "N", "Ga", "N", "Ga", "N", "Ga", "N", "Ga", "N", "Ga", "N", "Ga", "N", "Ga", "N", "Ga", "N", "Ga", "N"], "positions_A": [[-0.003, 1.836, 1.273], [-0.004, 1.833, 3.399], [1.6, 0.908, 3.835], [1.682, 0.82, 0.59], [0.0, 1.839, 6.286], [0.001, 1.842, 8.2], [1.607, 0.915, 8.755], [1.601, 0.951, 5.718], [-1.578, 4.597, 1.256], [-1.553, 4.615, 3.173], [0.001, 3.689, 3.823], [-0.002, 3.818, 0.613], [-1.594, 4.588, 6.309], [-1.598, 4.585, 8.241], [0.007, 3.692, 8.768], [0.036, 3.667, 5.707], [3.181, 1.821, 1.257], [3.182, 1.788, 3.222], [4.76, 0.904, 3.842], [4.678, 0.821, 0.586], [3.182, 1.839, 6.304], [3.183, 1.851, 8.188], [4.759, 0.908, 8.743], [4.763, 0.91, 5.736], [1.574, 4.598, 1.252], [1.547, 4.618, 3.164], [3.176, 3.678, 3.774], [3.18, 3.715, 0.684], [1.591, 4.591, 6.306], [1.6, 4.585, 8.184], [3.177, 3.675, 8.798], [3.144, 3.655, 5.722], [-0.001, 1.836, 11.318], [0.002, 1.837, 13.439], [1.604, 0.905, 13.873], [1.685, 0.828, 10.619], [-1.574, 4.6, 11.285], [-1.549, 4.617, 13.203], [0.002, 3.695, 13.861], [0.005, 3.815, 10.643], [3.185, 1.823, 11.299], [3.185, 1.794, 13.265], [4.764, 0.906, 13.875], [4.682, 0.823, 10.611], [1.577, 4.6, 11.291], [1.553, 4.618, 13.206], [3.185, 3.683, 13.82], [3.181, 3.715, 10.709], [0.002, 1.839, 16.368], [0.001, 1.838, 18.333], [1.589, 0.921, 18.976], [1.603, 0.91, 15.756], [0.0, 1.837, 21.564], [-0.0, 1.837, 23.517], [1.59, 0.92, 24.148], [1.59, 0.92, 20.931], [-0.001, 1.839, 26.745], [-0.001, 1.841, 28.712], [1.605, 0.906, 29.302], [1.589, 0.921, 26.105], [-1.586, 4.594, 16.408], [-1.59, 4.593, 18.357], [0.001, 3.671, 18.979], [0.001, 3.69, 15.749], [-1.59, 4.594, 21.561], [-1.59, 4.594, 23.516], [-0.0, 3.673, 24.146], [0.0, 3.673, 20.933], [-1.596, 4.589, 26.722], [-1.601, 4.585, 28.671], [-0.002, 3.697, 29.311], [-0.001, 3.672, 26.101], [3.183, 1.835, 16.402], [3.183, 1.838, 18.353], [4.777, 0.921, 18.976], [4.764, 0.91, 15.758], [3.182, 1.836, 21.561], [3.182, 1.835, 23.516], [4.773, 0.92, 24.148], [4.775, 0.92, 20.931], [3.181, 1.844, 26.728], [3.18, 1.851, 28.681], [4.756, 0.906, 29.3], [4.774, 0.921, 26.106], [1.589, 4.594, 16.408], [1.592, 4.593, 18.357], [3.183, 3.674, 18.982], [3.184, 3.678, 15.777], [1.59, 4.594, 21.561], [1.589, 4.594, 23.516], [3.182, 3.674, 24.138], [3.182, 3.674, 20.936], [1.594, 4.589, 26.722], [1.598, 4.585, 28.671], [3.181, 3.679, 29.343], [3.181, 3.674, 26.087]]}, "run_times": ["r²SCAN+rVV10 relaxation of a strained layer in VASP, 2 runs (4 to 32 atoms): 84 to 1,134 s each on 16 vCPUs (AMD EPYC, Intel Xeon).", "r²SCAN and HSE06 levels of a strained layer in VASP, 2 runs (4 to 32 atoms): 319 to 805 s each on 16 vCPUs (AMD EPYC, Intel Xeon).", "r²SCAN levels of a strained layer, without and with spin–orbit coupling, in VASP, 2 runs (4 to 32 atoms): 88 to 479 s each on 16 vCPUs (AMD EPYC).", "r²SCAN relaxation of the superlattice in VASP, 2 runs (96 atoms): 1,184 to 2,829 s each on 60 vCPUs (AMD EPYC, Intel Xeon)."]}